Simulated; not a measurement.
{"formula": "SrTi2Bi2O", "space_group": "P4/mmm", "property": "magnetic ground state among collinear orders", "method": {"name": "r²SCAN", "program": "dft", "known_error": "On metals with no moment on V to Ni or in an f shell in our tests, it told rightly whether a magnet has a net moment or is an antiferromagnet in 4 of 7, gave moments to 7 of 18 that have no magnetic order, and made weak magnets' moments several times too large. Its competing phases and elements may have used any of our builds. Put on one zero, their energies agreed within 0.13 meV per atom in nine of ten, but about one magnetic run in fifty ended in another state."}, "notes": ["The moments are spins alone, and a site's is that within a sphere whose radius is about 0.4 of its atom's shortest bond.", "The values with spin–orbit coupling rest on a further run, with no atom moved and the spins started along c. All the others leave it out.", "r²SCAN can give a metal moments that are too large, or that the real one lacks, and can choose the wrong order."], "caution": "Some of these results are doubtful; see the notes after them.", "structure": {"cell": {"a": 4.099, "c": 8.28}, "sites": [["Sr", "1a", 0, 0, 0], ["Ti", "2e", 0, 0.5, 0.5], ["Bi", "2h", 0.5, 0.5, 0.242], ["O", "1b", 0, 0, 0.5]], "relaxed_in": "r²SCAN", "starting_structure": "a calculated one, made by putting other elements into a structure from the Materials Project or the Crystallography Open Database and relaxing it with the learned potential PET-OMat"}, "values": {"magnetic_order": "antiferromagnetic", "kind_of_order_is_decided_in_this_method": true, "net_moment_μB_per_formula_unit": 0.0, "site_moments_μB": {"Ti": [0.54, -0.54, 0.39, -0.39]}, "with_spin_orbit": {"sizes_of_spin_moments_μB": {"Ti": {"from": 0.41, "to": 0.54}}}, "without_it_on_the_same_k_points": {"sizes_of_spin_moments_μB": {"Ti": {"from": 0.4, "to": 0.54}}}, "list_of_orders": [{"order": "the ground state's order (spins opposed in half of the Ti–Ti pairs at 2.90 Å, half of the other Ti–Ti pairs at 4.09 Å, half of the bridged Ti–Ti pairs at 4.09 Å and none of the Ti–Ti pairs at 8.25 Å)", "energy_meV_per_magnetic_atom": -14.3}, {"order": "spins opposed in half of the Ti–Ti pairs at 2.90 Å, none of the other Ti–Ti pairs at 4.09 Å, all of the bridged Ti–Ti pairs at 4.09 Å and none of the Ti–Ti pairs at 8.25 Å", "energy_meV_per_magnetic_atom": -13.0}, {"order": "parallel spins (0.3 μB on Ti)", "energy_meV_per_magnetic_atom": 0}]}, "ground_state": {"method": "r²SCAN", "program": "dft", "energy_above_hull_meV_per_atom": 22}, "notes_on_the_results": {"notes": ["By their coarse meshes of k-points, the list's energies can be several meV off.", "Spins are opposed in half of the Ti–Ti pairs at 2.90 Å and in half at 4.10 Å. The spins form (100) layers 2.0 Å apart, two up and two down. The pairs that O bridges at over 140° are Ti–O–Ti at 4.10 Å (180°), half opposed.", "This is the lowest state found from nine collinear starts. The list's distances and energies, per Ti, are from rougher runs with fewer k-points, on the structure relaxed from parallel spins. With the two compared states relaxed and with the full k-points, this state lies 24 meV per Ti below parallel spins. The list leaves out further states, from +0.3 up.", "In its magnetic order, a distortion strains the crystal by up to 1.0% and shifts atoms by up to 0.05 Å, which is averaged out in the structure that is given. Before that averaging, half of Ti has 2 O at 2.02 and 2.04 Å and half has 2 O at 2.07 Å.", "The ground state's bands, in r²SCAN, touch or overlap only slightly, and that functional can close a real gap."]}}